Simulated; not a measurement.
{"formula": "Rb12NpO7", "space_group": "R-3", "property": "Bader charges", "method": {"name": "r²SCAN+rVV10, with Bader's analysis of the density", "program": "our DFT code", "known_error": "In our tests on over 100 crystals, our DFT code's and VASP's mean charges of an element differed by 0.01 e in the median, and by about 0.3 e at most, in perchlorates, where our DFT code's match a calculation with all the electrons."}, "notes": ["Sites are numbered by element in the order of the structure's list, and are given only where an element's atoms differ by 0.05 e or more.", "A range is over the atoms of one site, which the magnetic order or its distortion makes unlike.", "A Bader charge is not an oxidation state: in a salt it's usually smaller, and in an alloy it also counts how the atoms share the space.", "Our own script averages the atoms' charges, and gives any maximum of the density on a bond between two like atoms of a non-metal or metalloid to those atoms.", "Electrons between the atoms, as in an electride, count as an atom's unless the density has a maximum there.", "The values leave out spin–orbit coupling.", "The remaining notes are on the crystal's structure and ground state.", "A partly filled 5f shell has several states in r²SCAN, and a calculation can end in one that is up to 0.1 eV per atom above the lowest, with another gap and another ranking of the magnetic orders. In our tests, r²SCAN's volumes for metals with moments on uranium, plutonium or americium ran from 6% too small to 15% too large.", "The ground state's moments on neptunium are the spins alone, without the orbital moments that spin–orbit coupling brings. The real moments on neptunium, and their order, may be quite different, and in many such metals they vanish.", "DFT can miss strong correlation in the 5f bands of neptunium, so the real states at the Fermi level may be quite different.", "Without a U, r²SCAN+rVV10 can turn an insulating oxide or halide with moments into a metal.", "r²SCAN+rVV10 can give a metal moments that are too large, or that the real one lacks, and can choose the wrong order."], "caution": "The crystal's structure or ground state is in some doubt; see the notes after the results.", "structure": {"cell": {"a": 16.567, "c": 9.98}, "sites": [["Rb", "18f", 0.0416, 0.1397, 0.3245], ["Rb", "18f", 0.0679, 0.8143, 0.0093], ["Np", "3a", 0, 0, 0], ["O", "3b", 0, 0, 0.5], ["O", "18f", 0.0349, 0.1169, 0.8813]], "relaxed_in": "r²SCAN+rVV10", "starting_structure": "a guess, made by putting other elements into another crystal's structure, and relaxing or resizing it with learned potentials"}, "values": {"mean_charges_e": {"Rb": 0.57, "Np": 2.71, "O": -1.3}, "charges_of_unlike_sites_e": {"Rb1": 0.69, "Rb2": {"from": 0.3, "to": 0.56}, "O1": -1.47, "O2": -1.28}, "mean_basin_volumes_Å3": {"Rb": 49.9, "Np": 14.3, "O": 19.8}, "electrons_outside_the_atoms_per_formula_unit": 0.44}, "ground_state": {"method": "r²SCAN+rVV10", "program": "our DFT code", "energy_above_hull_meV_per_atom": 24, "magnetic_order": "antiferromagnetic"}, "notes_on_the_results": {"notes": ["The density has maxima away from the nuclei, whose 0.44 electrons per formula unit belong to no atom.", "The basins leave out 5% of the cell, where the density is under 0.001 electrons per bohr³ or belongs to no atom.", "The remaining notes are on the crystal's structure and ground state.", "In its magnetic order, a distortion strains the crystal by up to 0.9% and shifts atoms by up to 0.05 Å, which is averaged out in the structure that is given."]}, "run_times": {"this_property": ["Our DFT code, r²SCAN+rVV10 single point with Bader charges (40 atoms, 60 k-points, spin-polarised): 10 min on 16 vCPUs (Intel Xeon)."]}}